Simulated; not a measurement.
{"formula": "BaLaAuSeS2", "space_group": "Cmcm", "property": "point defect", "of": {"defect": "Mg on La's site"}, "method": {"name": "HSE06 supercell at one k-point, with the atoms held where r²SCAN+rVV10 left them after a search in PBEsol, and corrected for its size", "program": "VASP 6.6.1, with our DFT code for the band gap and the permittivities, and pydefect 0.10.1 for the correction", "known_error": "Only two deep acceptors' levels were checked, which were 0.06 and 0.13 eV deeper than measured; it binds localised holes less deeply than our study in r²SCAN, by up to 2 eV in the widest gaps."}, "notes": ["Charges from +1 to −1 were calculated, in a supercell of 60 atoms whose images lie 10.9 Å apart. There, at one mean-value k-point, away from Γ, VASP relaxed ten defect structures with PBEsol, and then, with r²SCAN+rVV10, the best at each charge that the defect held. A relaxation stops, often at its first step in the second functional, once it is predicted to gain under 4 meV more in the first or 8 meV in the second, and that gain is counted. One that runs out of steps may have up to 50 meV left. The size correction (after Kumagai and Oba) uses a static permittivity of 12.2 to 19.1 by axis.", "This Mg has no valence electron left to give once the defect's charge is −1, so at +1 the further holes are on the host's atoms. Only the nearest neighbours are listed, so longer bonds may be left out.", "The remaining notes are on the crystal's structure and ground state.", "The gap in r²SCAN+rVV10 is typically 20 to 30% too narrow, by our tests."], "caution": "Some of these results are doubtful; see the notes after them.", "structure": {"cell": {"a": 4.231, "b": 13.939, "c": 10.941}, "sites": [["Ba", "4c", 0, 0.2414, 0.25], ["La", "4a", 0, 0, 0], ["Au", "4c", 0, 0.5334, 0.25], ["Se", "4c", 0, 0.9139, 0.25], ["S", "8f", 0, 0.3636, 0.5637]], "relaxed_in": "r²SCAN+rVV10", "starting_structure": "a calculated one from the Open Quantum Materials Database"}, "values": {"host_band_gap_eV": 2.43, "stable_charges": [1, -1], "transition_levels": [{"charges": "+1/-1", "above_valence_band_eV": 0.41, "below_conduction_band_eV": 2.02}]}, "ground_state": {"method": "r²SCAN+rVV10", "program": "our DFT code", "energy_above_hull_meV_per_atom": 44, "magnetic_order": "none"}, "notes_on_the_results": {"notes": ["VASP then ran HSE06 on four of the defect's structures and on the perfect cell, with the atoms held. Those are the states that were stable in r²SCAN or might become so, and the hybrid hasn't tested any other charge. The valence-band top is the perfect cell's highest level, moved by r²SCAN's step from its k-point to the true top, and the gap of 2.4 eV is HSE06's by our DFT code. These values leave out spin–orbit coupling, which narrows the ground state's gap by 0.02 eV.", "As the Fermi level rises through the gap, the defect's charge goes from +1 to −1. (+1/−1) lies 0.41 eV above the valence-band top and 2.02 eV below the conduction-band bottom. It takes more than one electron at once (negative U), and there the charge 0 lies 0.28 eV higher.", "Counting from the valence-band top, the study from r²SCAN+rVV10's energies, in the same gap, has (+1/0) at 0.26 eV; (0/−1) at 0.28 eV. That study's energy at a charge of 0 isn't plain r²SCAN's, whose self-interaction tends to spread a carrier. The trapped hole's energy is taken from its orbital, as calculated in the same structure without that carrier.", "At a charge of −1, it has 4 S at 2.76 to 2.81 Å, 2 Se at 2.79 Å and 4 Au at 3.61 to 3.64 Å, where La had 4 S at 2.93 Å, 2 Se at 2.99 Å and 4 Au at 3.49 Å. At a charge of +1, it has 4 S at 2.48 to 2.69 Å, 2 Se at 2.90 Å and 2 Au at 3.26 Å, where La had 4 S at 2.93 Å, 2 Se at 2.99 Å and 4 Au at 3.49 Å (of which 2 Au are now 3.91 Å away), and lies 0.6 Å off the site, and 2 S atoms have moved 1.0 Å towards the defect's site, and two S have formed a bond of 2.15 Å.", "Much of the conduction-band bottom lies on La, whose 4f levels r²SCAN+rVV10 misplaces, so the defect's levels are less sure than usual.", "HSE06 often makes so wide a gap too narrow, by a few tenths of an eV or, in the widest, by over 2 eV, so levels may lie further from one edge or both than is given, and one just inside the true gap may be missed."]}, "run_times": {"this_property": ["Our DFT code, r²SCAN single point, 2 runs (12 atoms): 14 s (48 k-points) and 22 s (144 k-points) on 4 vCPUs (AMD EPYC).", "Our DFT code, r²SCAN single point with band energies (12 atoms, 48 k-points, bands at 52 k-points): 9 s on 16 vCPUs (AMD EPYC).", "Our DFT code, r²SCAN single point with band energies, 2 runs (12 atoms, 48 k-points, bands at 8 k-points): 10 to 19 s each on 4 vCPUs (AMD EPYC).", "Our DFT code, HSE06 single point with band energies (12 atoms, 48 k-points, bands at 2 k-points): 3.4 min on 16 vCPUs (AMD EPYC).", "Our DFT code, r²SCAN single point with band energies (12 atoms, 81 k-points, bands at 4 k-points): 12 s on 4 vCPUs (AMD EPYC).", "Our DFT code, r²SCAN DFPT Γ-point phonons, permittivity and Born charges with their ground state (12 atoms, 81 k-points, further k-points of its own for the field's response): 57 s on 16 vCPUs (AMD EPYC).", "pydefect, finite-size charge corrections, 19 runs: 2 to 4 s each on 4 vCPUs, summing to 52 s.", "Its runs, timed or not, include those on the perfect crystal, and the semilocal search for the defect's structures."]}}